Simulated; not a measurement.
{"formula": "KSnBr2F", "space_group": "P2_1/m", "property": "relaxed structure and formation energy", "method": {"name": "r²SCAN+rVV10", "program": "dft", "known_error": "On layered crystals in our tests, it missed measured formation enthalpies by 0.08 eV per atom and volumes by 1.9% on average. Its competing phases and elements may have used any of our builds. Put on one zero, their energies agreed within 0.13 meV per atom in nine of ten, but about one magnetic run in fifty ended in another state."}, "notes": ["A learned potential took the relaxation's first steps, and DFT finished it. No distortion of lower symmetry was looked for, except any that an order of spins or orbitals brings, so the crystal may be unstable against one.", "The values with spin–orbit coupling rest on a further run, with no atom moved. All the others leave it out.", "The hull is built from a list of measured and predicted phases of these elements, in the same method. Most of those were relaxed by a learned potential and then loosely by DFT, which in a few left the potential's cell as it was.", "A label such as Br1 counts that element's sites, in the structure's order.", "The formation energy is relative to bcc K, grey Sn, solid Br₂ and F₂ molecules.", "Our list of phases has no other structure of this formula, so none was compared.", "The gap of a halide in r²SCAN+rVV10 is typically 25 to 35% too narrow, by our tests."], "values": {"formation_energy_eV_per_atom": -1.807, "energy_above_hull_meV_per_atom": 0, "cohesive_energy_eV_per_atom": 3.45, "band_gap_eV": 3.23, "gap_is_direct": false, "least_direct_gap_eV": 3.36, "density_g_per_cm3": 4.17, "volume_Å3_per_atom": 26.83, "magnetic_order": "none", "formation_energy_with_spin_orbit_eV_per_atom": -1.799, "band_gap_with_spin_orbit_eV": 3.19, "least_direct_gap_with_spin_orbit_eV": 3.31, "dimensions_of_bonding": 2, "is_polar": false, "nearest_neighbours_Å": {"Sn–F": 2.06, "K–F": 2.69, "Sn–Br": 2.93}, "neighbours": {"K": "3 F (2 at 2.69 and 1 at 2.74 Å) and 5 Br (1 at 3.30 and 4 at 3.37 Å)", "Sn": "1 F at 2.06 Å and 4 Br (2 at 2.93 and 2 at 2.98 Å)", "Br1": "2 Sn at 2.93 Å (93° apart) and 2 K at 3.37 Å", "Br2": "2 Sn at 2.98 Å (91° apart) and 3 K (1 at 3.30 and 2 at 3.37 Å)", "F": "1 Sn at 2.06 Å and 3 K (2 at 2.69 and 1 at 2.74 Å)"}, "shortest_distances_of_other_pairs_Å": {"Sn–Sn": 3.68, "K–Sn": 3.93}, "lowest_mixture_of_other_formulas": [{"formula": "K3Sn5Br3F10", "space_group": "Cmcm", "share_of_atoms": 0.42, "formation_energy_eV_per_atom": -2.34, "structure_is_by_analogy": true}, {"formula": "KSn2Br5", "space_group": "I4/mcm", "share_of_atoms": 0.4, "formation_energy_eV_per_atom": -1.143, "structure_is_from": "the Materials Project"}, {"formula": "KBr", "space_group": "Fm-3m", "share_of_atoms": 0.18, "formation_energy_eV_per_atom": -1.979, "structure_is_from": "the Materials Project"}], "energy_above_that_mixture_meV_per_atom": -10}, "structure": {"cell": {"a": 7.794, "b": 4.243, "c": 8.568, "beta": 108.78}, "sites": [["K", "2e", 0.1645, 0.25, 0.3963], ["Sn", "2e", 0.6385, 0.25, 0.1692], ["Br", "2e", 0.1194, 0.25, 0.8714], ["Br", "2e", 0.5503, 0.25, 0.7029], ["F", "2e", 0.8172, 0.25, 0.4063]], "relaxed_in": "r²SCAN+rVV10", "before_relaxation": {"source": "a calculated one from the Alexandria database", "space_group": "P2_1/m", "cell": {"a": 8.034, "b": 4.318, "c": 9.18, "beta": 108.79}, "sites": [["K", "2e", 0.1713, 0.25, 0.4051], ["Sn", "2e", 0.6478, 0.25, 0.1789], ["Br", "2e", 0.1169, 0.25, 0.8591], ["Br", "2e", 0.5469, 0.25, 0.7104], ["F", "2e", 0.8193, 0.25, 0.4071]]}}, "notes_on_the_results": {"notes": ["Through its 4 Br and 1 F, Sn shares edges with 2 Sn. That count leaves out K.", "The strongest bonds, judged by their lengths, form layers, and the shortest contact between those is Sn–Sn at 3.68 Å.", "The relaxed crystal is itself among the listed phases, one from Alexandria.", "No moments survive from a start with parallel spins.", "The band gap is indirect, from a point near k = (0.48, 0.21, −0.51) to the zone-boundary point k = (0.5, 0, −0.5). The least direct gap lies at the zone-boundary point k = (0.5, 0, −0.5). Here k is in the reciprocal axes of the conventional cell."]}, "run_times": {"relaxation_and_ground_state": ["The learned potential PET-MAD, first guess at the structure, which DFT may not use (10 atoms): 11 s on 4 vCPUs (AMD EPYC).", "r²SCAN+rVV10 single point, 2 runs (10 atoms): 6 s (24 k-points) and 7 s (36 k-points, spin-polarised) on 4 vCPUs (AMD EPYC).", "r²SCAN+rVV10 relaxation (10 atoms, 36 k-points, 8 steps): 17 s on 4 vCPUs (Intel Xeon 6975P-C).", "r²SCAN+rVV10 relaxation (10 atoms, 144 k-points, 2 steps): 11 s on 16 vCPUs (AMD EPYC).", "r²SCAN+rVV10 single point with band energies, 3 runs (10 atoms, 36 k-points): from 7 s (bands at 26 k-points) to 20 s (bands at 32 k-points) on 4 vCPUs, summing to 47 s.", "r²SCAN+rVV10+SOC single point with band energies (10 atoms, 24 k-points, bands at 14 k-points): 6 s on 16 vCPUs (AMD EPYC).", "Together these used 10 vCPU-minutes."]}}